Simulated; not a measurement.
{"formula": "YCm3(PO4)4", "space_group": "Cm", "property": "refractive index and optical absorption", "method": {"name": "r²SCAN by independent particles, moved to HSE06's gap, without excitons, local fields, phonons or spin–orbit coupling", "program": "dft", "known_error": "We have no test on magnets, and in our tests on 54 other crystals with direct gaps over 1.2 eV, it missed the refractive index measured below the gap by 3% on average."}, "notes": ["In a magnet one shift for all transitions is crude, and those within an ion's own shell, which colour many such crystals, are missing. If p, d or f levels of Cm form a band edge, spin–orbit coupling mixes them, which can brighten a weak or forbidden transition, though not one that parity forbids. r²SCAN misplaces the f levels of Cm, so the transitions from or to them are unreliable.", "Spin–orbit coupling, which is left out, narrows the band gap by an estimated 0.91 eV, and may move the onsets by as much.", "The onsets share the error of HSE06's gap. We have no test on such magnets, and in our tests on four magnetic dioxides of actinides HSE06 missed the measured gap by 0.3 eV on average.", "Coordinates of k are in the reciprocal axes of the conventional cell.", "The remaining notes are on the crystal's structure and ground state.", "Nearly all the compounds of Cm from which the hull is built are copies of like elements' compounds, so a missing competing phase is likelier than usual.", "The gap in r²SCAN is typically 20 to 30% too narrow, by our tests.", "With spin–orbit coupling a gap in r²SCAN is usually too narrow, so it needn't be nearer the real one than the gap without.", "r²SCAN can choose the wrong magnetic order, or give one to a crystal that really has none."], "caution": "The crystal's structure or ground state is in some doubt; see the notes after the results.", "values": {"refractive_index_at_long_wavelengths": 1.73, "electronic_permittivity": 3.01, "refractive_index_at_589_nm": 1.75, "refractive_index_at_589_nm_by_polarisation": {"at 41° from c": 1.72, "along b": 1.73, "at 49° from a": 1.79}, "birefringence_at_long_wavelengths": 0.068, "birefringence_at_589_nm": 0.07, "abbe_number": 80, "onset_of_direct_absorption_at_1_per_μm_eV": 7.13, "onset_above_band_gap_eV": 0.11, "onset_of_direct_absorption_at_10_per_μm_eV": 7.44, "direct_absorption_at_589_nm_per_μm": 0, "efficiency_of_an_ideal_solar_cell_0.5_μm_thick_by_direct_absorption_percent": 0.0}, "structure": {"cell": {"a": 9.352, "b": 7.038, "c": 9.352, "beta": 97.6}, "sites": [["Y", "2a", 0, 0, 0.0004], ["Cm", "2a", 0.1256, 0, 0.6262], ["Cm", "2a", 0.5001, 0, 0.4998], ["Cm", "2a", 0.6244, 0, 0.1237], ["P", "2a", 0.2465, 0, 0.2473], ["P", "2a", 0.3735, 0, 0.8778], ["P", "2a", 0.7535, 0, 0.7527], ["P", "2a", 0.8764, 0, 0.3721], ["O", "2a", 0.2098, 0, 0.8878], ["O", "2a", 0.2384, 0, 0.411], ["O", "2a", 0.3835, 0, 0.7142], ["O", "2a", 0.4099, 0, 0.2387], ["O", "2a", 0.713, 0, 0.3821], ["O", "2a", 0.7464, 0, 0.9165], ["O", "2a", 0.8864, 0, 0.2087], ["O", "2a", 0.9176, 0, 0.7463], ["O", "4b", 0.1677, 0.1706, 0.1689], ["O", "4b", 0.1763, 0.3281, 0.675], ["O", "4b", 0.4508, 0.1743, 0.9532], ["O", "4b", 0.4525, 0.3274, 0.4503]], "relaxed_in": "r²SCAN", "starting_structure": "a guess, made by putting other elements into another crystal's structure, with its cell estimated from like compounds, by learned potentials and a fit to DFT's volumes"}, "ground_state": {"method": "r²SCAN", "program": "dft", "energy_above_hull_meV_per_atom": 11, "magnetic_order": "ferrimagnetic", "kind_of_order_is_decided_in_this_method": false}, "notes_on_the_results": {"notes": ["Every transition is moved up by 2.48 eV, which makes the least direct gap 7.07 eV, as in HSE06. The band gap in HSE06 is 7.02 eV, and without phonons nothing is absorbed between the two. The calculated cell is nearly 2 copies of a smaller one, whose bands it folds together, so the least direct gap here may be an indirect gap of that smaller cell.", "The transition across r²SCAN's least direct gap, at the zone-boundary point k = (0.5, 0.5, −0.5) in this cell's folded zone, is weak: its Kane energy 2|p|²/m is 0.01 eV, as a mean over polarisations. That is summed over the 2 transitions within about 0.03 eV of the lowest. The first transition at that point whose mean Kane energy is 1 eV or more lies 1.71 eV higher.", "The polarisations' onsets lie close together: their spread, from where one reaches 1 per μm to where all do, is 0.03 eV.", "Up to 14 eV, the mean ε₂, smoothed by 0.1 eV, has peaks of 0.52 at 7.5 eV, 3.4 at 11.1 eV and 3.9 at 13.3 eV.", "The remaining notes are on the crystal's structure and ground state.", "The magnetic order is undecided, since the lowest states are too close to rank with confidence."]}, "run_times": {"this_property": ["HSE06 single point with band energies (24 atoms, 18 k-points, bands at 5 k-points, spin-polarised): 8.7 min on 16 vCPUs (Intel Xeon).", "r²SCAN single point with independent-particle optics, 2 runs (24 atoms, 128 k-points, spin-polarised): 3.6 min (1 k-point for the optics, 85 empty bands) and 19 min (109 empty bands, k·p interpolation between the k-points) on 16 vCPUs (Intel Xeon).", "Together these used 8.2 vCPU-hours."]}}